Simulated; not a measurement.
{"formula": "Ag2HgGeTe4", "space_group": "I-4", "property": "orbital make-up of the electronic states", "method": {"name": "r²SCAN+rVV10, with Löwdin's projections of the states", "program": "our DFT code", "known_error": "In our tests on 61 crystals, our DFT code and VASP agreed within 0.05 eV on a centre and 1 point on a share nine times in ten, but another choice of orbitals often changes a share by 10 to 60% of itself, and typically moves a centre by 0.1 eV, or by 0.3 for an early metal's d and 0.7 for a metal's p."}, "notes": ["Our DFT code projects the states on free atoms' orbitals, made orthogonal by Löwdin's method, and our own script averages over energy, so counts and shares are approximate.", "A shell's centre is the mean energy of the middle 80% of its filled states, over all its element's atoms, and its marks are the means around their 10% and 90% points. Its count includes its share of the bonds, so a formally empty shell has one too.", "Energies are from the valence-band top, and states are counted down to −12 eV, or −17 for Hg 5d, Ge 4s, Ge 4p, Te 5s and Te 5p. A shell may have gaps between its marks, so its centre is a mean and needn't be a level. Weight in a distant band can pull a mark far out, and the centre too.", "The shares of the highest filled and the lowest empty state are means over any states that are degenerate with them. Those within 0.3 eV can differ, since a flatter band nearby can outweigh that state.", "The rest of the states lies in shells that aren't named, such as most elements' outer s, or in no orbital, as between the atoms. Most metals' empty p shells aren't projected on, so their neighbours' counts and shares take in part of that weight.", "These states are calculated without spin–orbit coupling, which would split Hg 5d and Te 5p, and could mix or swap the make-up of the band edges.", "The remaining notes are on the crystal's structure and ground state.", "r²SCAN+rVV10 puts Cu's and Ag's filled d levels too high, so such a compound's gap is typically 0.6 to 1.1 eV too narrow, and can close.", "With spin–orbit coupling a gap in r²SCAN+rVV10 is usually too narrow, so it needn't be nearer the real one than the gap without."], "caution": "Some of these results are doubtful; see the notes after them.", "values": {"filled_shells": {"Ag 4d": {"electrons_per_atom": 9.9, "centre_eV": -4.08, "lower_mark_eV": -4.7, "upper_mark_eV": -2.4}, "Hg 5d": {"electrons_per_atom": 10.0, "centre_eV": -7.15, "lower_mark_eV": -7.4, "upper_mark_eV": -6.5}, "Ge 4s": {"electrons_per_atom": 1.4, "centre_eV": -9.68, "lower_mark_eV": -12.7, "upper_mark_eV": -6.0}, "Ge 4p": {"electrons_per_atom": 2.4, "centre_eV": null, "lower_mark_eV": null, "upper_mark_eV": -2.2}, "Te 5s": {"electrons_per_atom": 1.8, "centre_eV": -11.42, "lower_mark_eV": -12.6, "upper_mark_eV": -6.6}, "Te 5p": {"electrons_per_atom": 4.5, "centre_eV": -2.76, "lower_mark_eV": -5.7, "upper_mark_eV": -0.7}}, "shares_within_0.3_eV_of_the_valence_band_top_percent": {"Te 5p": 80, "Ag 4d": 14, "Hg 5d": 2, "Ge 4p": 1, "the rest": 3}, "shares_within_0.3_eV_of_the_conduction_band_bottom_percent": {"Te 5p": 40, "Ge 4s": 16, "Te 5s": 15, "Ag 4d": 3, "the rest": 26}, "shares_of_the_highest_filled_state_percent": {"Te 5p": 81, "Ag 4d": 14, "Hg 5d": 2, "the rest": 3}, "shares_of_the_lowest_empty_state_percent": {"Te 5p": 28, "Te 5s": 21, "Ge 4s": 18, "Ag 4d": 1, "the rest": 33}}, "structure": {"cell": {"a": 6.38, "c": 12.457}, "sites": [["Ag", "2a", 0, 0, 0], ["Ag", "2c", 0, 0.5, 0.25], ["Hg", "2b", 0, 0, 0.5], ["Ge", "2d", 0, 0.5, 0.75], ["Te", "8g", 0.2333, 0.2568, 0.8696]], "relaxed_in": "r²SCAN+rVV10", "starting_structure": "a calculated one, made by putting other elements into a structure from the Materials Project or the Crystallography Open Database and relaxing it with the learned potential PET-OMat"}, "ground_state": {"method": "r²SCAN+rVV10", "program": "our DFT code", "energy_above_hull_meV_per_atom": 7, "magnetic_order": "none"}, "notes_on_the_results": {"notes": ["Part of Ge 4p lies far down, among the s bands, which pull its lower mark down to −11.6 eV, and can pull its centre too, which comes out at −4.94 eV, so neither is given as a value.", "At the conduction-band bottom the band is so light that few k-points lie near it, so the shares within 0.3 eV of it may be off by 10 points."]}, "run_times": {"this_property": ["Our DFT code, r²SCAN+rVV10 single point with density of states (8 atoms, 5×5×5 k-mesh, 10×10×10 k-mesh for the density of states): 31 s on 16 vCPUs (AMD EPYC)."]}}